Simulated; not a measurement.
{"formula": "Mg2Zn2In3", "space_group": "Cmmm", "property": "plasma frequency and Fermi velocity", "method": {"name": "r²SCAN", "program": "The DFT code and BoltzTraP2 26.3.1", "known_error": "In our tests on 28 metals, its plasma frequencies missed the measured ones by 13% in the median and were mostly too high, most of all in the magnets Fe and FeSn, at 1.7 and 2.6 times the measured."}, "notes": ["BoltzTraP2 interpolated the bands from 1625 irreducible k-points. The sums over the Fermi surface are at 300 K, without spin–orbit coupling. The plasma frequency is Drude's, unscreened. All electrons are taken to have one mean free path λ, which isn't calculated. Correlations that make electrons heavier are left out."], "structure": {"cell": {"a": 4.359, "b": 19.15, "c": 3.561}, "sites": [["Mg", "4i", 0, 0.1674, 0], ["Zn", "4j", 0, 0.2817, 0.5], ["In", "2a", 0, 0, 0], ["In", "4j", 0, 0.4211, 0.5]], "relaxed_in": "r²SCAN", "starting_structure": "a calculated one from the Alexandria database"}, "values": {"plasma_frequency_eV": 7.53, "rms_fermi_velocity_1e5_m_per_s": 11.5, "resistivity_times_mean_free_path_1e-16_ohm_m2": 10.5, "lowest_plasma_frequency_eV": 6.76, "highest_plasma_frequency_eV": 8.22, "resistivity_times_mean_free_path_along_best_axis_1e-16_ohm_m2": 9.37, "resistivity_times_mean_free_path_along_worst_axis_1e-16_ohm_m2": 12.5}, "ground_state": {"method": "r²SCAN", "program": "dft", "energy_above_hull_meV_per_atom": 63, "magnetic_order": "none"}, "notes_on_the_results": {"notes": ["The plasma frequency is 8.22 eV along c, 7.52 along a and 6.76 along b, with a root mean square of 7.53. On their own k-mesh, these sums have 0.35 states per eV and atom at the Fermi level.", "The resistivity times λ is 9.37 × 10⁻¹⁶ Ω m² along c, 10.1 along a and 12.5 along b, with a harmonic mean of 10.5."]}, "run_times": {"this_property": ["r²SCAN single point with band energies (7 atoms, 280 k-points, bands at 102 k-points): 16 s on 4 vCPUs (AMD EPYC).", "r²SCAN single point with band energies, 6 runs (7 atoms, 280 k-points): from 7 s (bands at 320 k-points) to 16 s (bands at 1,625 k-points) on 16 vCPUs (AMD EPYC), summing to 62 s.", "BoltzTraP2, band interpolation and Boltzmann transport, 4 runs (7 atoms, 8 bands): from 17 s (240 irreducible k-points) to 27 s (1,625 irreducible k-points) on 4 vCPUs (AMD EPYC), summing to 80 s.", "Together these used 23 vCPU-minutes."]}}